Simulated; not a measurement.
{"formula": "MoCo2Zn", "space_group": "P4/mmm", "property": "orbital make-up of the electronic states", "method": {"name": "r²SCAN, with Löwdin's projections of the states", "program": "our DFT code", "known_error": "In our tests on 61 crystals, our DFT code and VASP agreed within 0.05 eV on a centre and 1 point on a share nine times in ten, but another choice of orbitals often changes a share by 10 to 60% of itself, and typically moves a centre by 0.1 eV, or by 0.3 for an early metal's d and 0.7 for a metal's p."}, "notes": ["Our DFT code projects the states on free atoms' orbitals, made orthogonal by Löwdin's method, and our own script averages over energy, so counts and shares are approximate.", "A shell's centre is the mean energy of the middle 80% of its filled states, over all its element's atoms, and its marks are the means around their 10% and 90% points. Its count includes its share of the bonds, so a formally empty shell has one too.", "In our tests against measurement (in arXiv:1505.05245 and arXiv:2007.11150), r²SCAN put the d states of Zn and Cd 1.6 to 3.2 eV too high.", "Energies are from the Fermi level, and states are counted down to −12 eV, or −17 for Mo 4d and Zn 3d. A shell may have gaps between its marks, so its centre is a mean and needn't be a level. Weight in a distant band can pull a mark far out, and the centre too.", "Densities of states are of both spins, and are converged to about 5%, except beside narrow peaks and in dips. Those at the Fermi level are averaged over about 0.1 eV, so beside a steep edge they take in its tail.", "The rest of the states lies in shells that aren't named, such as most elements' outer s, or in no orbital, as between the atoms. Most metals' empty p shells aren't projected on, so their neighbours' counts and shares take in part of that weight.", "The remaining notes are on the crystal's structure and ground state.", "r²SCAN puts the magnetic metals Cr, Fe and Co too low in energy beside many of their compounds, so one that has been made can seem unstable, most of all where that element is among its competing phases.", "r²SCAN can give a metal moments that are too large, or that the real one lacks, and can choose the wrong order."], "values": {"filled_shells": {"Mo 4d": {"electrons_per_atom": 5.4, "centre_eV": -2.85, "lower_mark_eV": -4.8, "upper_mark_eV": -0.8}, "Co 3d": {"electrons_per_atom": 7.8, "centre_eV": -2.38, "lower_mark_eV": -4.2, "upper_mark_eV": -0.9}, "Zn 3d": {"electrons_per_atom": 10.0, "centre_eV": -7.25, "lower_mark_eV": -7.6, "upper_mark_eV": -6.6}}, "states_at_the_fermi_level_per_eV_per_atom": 0.47, "mean_states_per_eV_per_atom_in_ranges_from_the_fermi_level": {"−1.5 to 0 eV": 1.05, "−0.3 to 0 eV": 0.49, "0 to 0.3 eV": 0.48, "0 to 1.5 eV": 0.74}, "shares_at_the_fermi_level_percent": {"Co 3d": 55, "Mo 4d": 32, "Zn 3d": 1, "the rest": 12}, "states_at_the_fermi_level_per_eV_per_atom_of_its_element": {"Mo 4d": 0.59, "Co 3d": 0.52, "Zn 3d": 0.018}}, "structure": {"cell": {"a": 2.769, "c": 6.578}, "sites": [["Mo", "1a", 0, 0, 0], ["Co", "2h", 0.5, 0.5, 0.2561], ["Zn", "1b", 0, 0, 0.5]], "relaxed_in": "r²SCAN", "starting_structure": "a calculated one from the Alexandria database"}, "ground_state": {"method": "r²SCAN", "program": "our DFT code", "energy_above_hull_meV_per_atom": 72, "magnetic_order": "antiferromagnetic"}, "notes_on_the_results": {"notes": ["Within 1.5 eV of the Fermi level the density of states, per eV and atom and averaged over about 0.1 eV, is highest (1.93) at the lower end of that range. Within 1.5 eV of the Fermi level it is lowest (0.40) at +0.55 eV."]}, "run_times": {"this_property": ["Our DFT code, r²SCAN single point with density of states (8 atoms, 10×10×10 k-mesh, 18×18×18 k-mesh for the density of states, spin-polarised): 35 s on 16 vCPUs (AMD EPYC)."]}}